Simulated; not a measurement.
{"formula": "SrAg2GeSeS3", "space_group": "P1", "property": "spin–orbit splittings at the band edges", "method": {"name": "r²SCAN with spin–orbit coupling", "program": "dft", "known_error": "In our tests on 11 semiconductors with no atom heavier than tellurium, r²SCAN's split-off energies were typically 5% under the measured ones (in Carrier and Wei, arXiv:cond-mat/0403409), while its gaps are usually too narrow, and its spin splittings have had only one test against measurement (Sakano et al., arXiv:1205.3005)."}, "notes": ["The bands, and so the gap, were made self-consistent with spin–orbit coupling, with no atom moved.", "Coordinates of k are in the reciprocal axes of the conventional cell.", "The remaining notes are on the crystal's structure and ground state.", "r²SCAN puts Cu's and Ag's filled d levels too high, so such a compound's gap is typically 0.6 to 1.1 eV too narrow, and can close."], "caution": "Some of these results are doubtful; see the notes after them.", "structure": {"cell": {"a": 6.221, "b": 6.255, "c": 6.255, "alpha": 111.7, "beta": 113.12, "gamma": 103.1}, "sites": [["Ag", "1a", 0, 0, 0], ["Ag", "1a", 0.4048, 0.375, -0.0014], ["Sr", "1a", 0.205, 0.6921, 0.4932], ["Ge", "1a", 0.718, 0.2068, 0.5087], ["Se", "1a", 0.354, 0.8391, 0.1128], ["S", "1a", 0.0684, 0.1817, 0.5084], ["S", "1a", 0.6867, 0.5501, 0.4977], ["S", "1a", 0.7314, 0.22, 0.8741]], "relaxed_in": "r²SCAN", "starting_structure": "a calculated one from the Open Quantum Materials Database"}, "values": {"r²SCAN_gap_without_the_coupling_eV": 0.72, "r²SCAN_gap_with_the_coupling_eV": 0.72, "valence_top_at": "zone-boundary point k = (0.5, 0.5, −0.5)", "conduction_bottom_at": "Γ", "valence_spin_splitting_meV": 0, "valence_spin_splitting_coefficient_α_eV_Å": 0.05, "conduction_spin_splitting_meV": 0, "conduction_spin_splitting_coefficient_α_eV_Å": 0.08}, "ground_state": {"method": "r²SCAN", "program": "dft", "energy_above_hull_meV_per_atom": 5, "magnetic_order": "none"}, "notes_on_the_results": {"notes": ["r²SCAN's gap with the coupling, 0.72 eV, is well under HSE06's with spin–orbit coupling, 1.25, which can make the spin splittings many times too large.", "Without the coupling, neither edge is a threefold level that lies clear of the other bands, so no split-off energy is given.", "Spins at the valence edge: the band's two branches lie within 1 meV of each other. Near the zone-boundary point k = (0.5, 0.5, −0.5) they part by 2αk, with a linear coefficient α of 0.05 eV Å roughly along [1 3 1], under 0.05 roughly along [2 0 1], and next to nothing at right angles to both. The spins mix Rashba's pattern with Dresselhaus's. Their component along any one axis makes up at most 75% of their squared length, with each direction of k weighted by its splitting squared. Rashba's pattern makes up 22% of the spins' squared length, with the same weights.", "Spins at the conduction edge: the band's two branches lie within 1 meV of each other. Near Γ they part by 2αk, with a linear coefficient α of 0.08 eV Å roughly along [3 0 2], 0.05 roughly along [1 0 −3], and next to nothing at right angles to both. The spins mix Rashba's pattern with a radial one. Their component along any one axis makes up at most 69% of their squared length, with each direction of k weighted by its splitting squared. Rashba's pattern makes up 81% of the spins' squared length, with the same weights."]}, "run_times": {"this_property": ["r²SCAN+SOC single point with band energies (8 atoms, 96 k-points, with a search for the band edges over many further k-points): 45 s on 16 vCPUs (AMD EPYC)."]}}